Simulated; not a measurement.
{"formula": "Y3SbS6", "space_group": "Cmc2_1", "property": "orbital make-up of the electronic states", "method": {"name": "r²SCAN, with Löwdin's projections of the states", "program": "our DFT code", "known_error": "In our tests on 61 crystals, our DFT code and VASP agreed within 0.05 eV on a centre and 1 point on a share nine times in ten, but another choice of orbitals often changes a share by 10 to 60% of itself, and typically moves a centre by 0.1 eV, or by 0.3 for an early metal's d and 0.7 for a metal's p."}, "notes": ["Our DFT code projects the states on free atoms' orbitals, made orthogonal by Löwdin's method, and our own script averages over energy, so counts and shares are approximate.", "A shell's centre is the mean energy of the middle 80% of its filled states, over all its element's atoms, and its marks are the means around their 10% and 90% points. Its count includes its share of the bonds, so a formally empty shell has one too.", "Energies are from the valence-band top, and states are counted down to −17 eV. A shell may have gaps between its marks, so its centre is a mean and needn't be a level. Weight in a distant band can pull a mark far out, and the centre too.", "The shares of the highest filled and the lowest empty state are means over any states that are degenerate with them. Those within 0.3 eV can differ, since a flatter band nearby can outweigh that state.", "The rest of the states lies in shells that aren't named, such as most elements' outer s, or in no orbital, as between the atoms. Most metals' empty p shells aren't projected on, so their neighbours' counts and shares take in part of that weight.", "The d shell of Y is wide enough to take in part of the neighbours' states, so its weight in the filled states can be too high.", "These states are calculated without spin–orbit coupling, which would split Sb 5p.", "The remaining notes are on the crystal's structure and ground state.", "The gap in r²SCAN is typically 20 to 30% too narrow, by our tests."], "structure": {"cell": {"a": 10.589, "b": 13.339, "c": 6.809}, "sites": [["Y", "4a", 0, 0.0956, 0], ["Y", "8b", 0.1854, 0.3986, 0.0898], ["Sb", "4a", 0, 0.3215, 0.6115], ["S", "4a", 0, 0.269, 0.2277], ["S", "4a", 0, 0.4866, 0.8578], ["S", "8b", 0.1656, 0.0293, 0.2907], ["S", "8b", 0.1666, 0.2336, 0.8052]], "relaxed_in": "r²SCAN", "starting_structure": "a calculated one from the Alexandria database"}, "values": {"filled_shells": {"Y 4d": {"electrons_per_atom": 1.7, "centre_eV": null, "lower_mark_eV": null, "upper_mark_eV": -1.4}, "Sb 5s": {"electrons_per_atom": 1.9, "centre_eV": -8.3, "lower_mark_eV": -13.8, "upper_mark_eV": -0.6}, "Sb 5p": {"electrons_per_atom": 2.3, "centre_eV": null, "lower_mark_eV": null, "upper_mark_eV": -2.0}, "S 3p": {"electrons_per_atom": 4.7, "centre_eV": -2.6, "lower_mark_eV": -4.4, "upper_mark_eV": -1.0}}, "shares_within_0.3_eV_of_the_valence_band_top_percent": {"S 3p": 66, "Sb 5s": 19, "Y 4d": 8, "Sb 5p": 3, "the rest": 3}, "shares_within_0.3_eV_of_the_conduction_band_bottom_percent": {"Sb 5p": 35, "Y 4d": 33, "S 3p": 21, "the rest": 10}, "shares_of_the_highest_filled_state_percent": {"S 3p": 68, "Sb 5s": 19, "Y 4d": 6, "Sb 5p": 3, "the rest": 3}, "shares_of_the_lowest_empty_state_percent": {"Y 4d": 35, "Sb 5p": 35, "S 3p": 21, "the rest": 10}}, "ground_state": {"method": "r²SCAN", "program": "our DFT code", "energy_above_hull_meV_per_atom": 67, "magnetic_order": "none"}, "notes_on_the_results": {"notes": ["Part of Y 4d lies far down, among the s bands, which pull its lower mark down to −12.2 eV, and can pull its centre too, which comes out at −3.85 eV, so neither is given as a value.", "Part of Sb 5p lies far down, among the s bands, which pull its lower mark down to −12.5 eV, and can pull its centre too, which comes out at −4.87 eV, so neither is given as a value."]}, "run_times": {"this_property": ["Our DFT code, r²SCAN single point with density of states (20 atoms, 36 k-points, 392-point k-mesh for the density of states): 40 s on 16 vCPUs (AMD EPYC)."]}}